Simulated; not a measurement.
{"formula": "TlVBr4", "space_group": "C2/m", "property": "relaxed structure and formation energy", "method": {"name": "r²SCAN+U+rVV10 (U = 1 eV on V)", "program": "our DFT code", "known_error": "On oxides and halides with a U in our tests, it missed measured formation enthalpies by 0.03 eV per atom and volumes by 2% on average. Its competing phases and elements may have used any of our builds. Put on one zero, their energies agreed within 0.13 meV per atom in nine of ten, but about one magnetic run in fifty ended in another state."}, "notes": ["A learned potential took the relaxation's first steps, and DFT finished it. No distortion of lower symmetry was looked for, except any that an order of spins or orbitals brings, so the crystal may be unstable against one.", "The values with spin–orbit coupling rest on a further run, with no atom moved and the spins started along c. All the others leave it out. In our tests on six compounds, our DFT code and VASP differed by 0.01 eV per atom on average in the coupling's effect on the formation energy.", "The hull is built from a list of measured and predicted phases of these elements, in the same method. Most of those were relaxed by a learned potential and then loosely by DFT, which in a few left the potential's cell as it was.", "The energies of the metals with a U, and of O₂, F₂ and Cl₂, each have a shift that is fitted to measured formation enthalpies.", "A label such as Br1 counts that element's sites, in the structure's order.", "The formation energy is relative to hcp Tl, V's fitted energy and solid Br₂.", "Our list of phases has no other structure of this formula, so none was compared.", "In our tests on five chlorides and bromides, the gap in r²SCAN with a U was up to 1.5 eV too narrow.", "r²SCAN+U+rVV10 can choose the wrong magnetic order, or give one to a crystal that really has none."], "caution": "Some of these results are doubtful; see the notes after them.", "structure": {"cell": {"a": 12.127, "b": 3.807, "c": 8.158, "beta": 109.61}, "sites": [["Tl", "2a", 0, 0, 0], ["V", "2d", 0, 0.5, 0.5], ["Br", "4i", 0.1184, 0, 0.4224], ["Br", "4i", 0.3573, 0, 0.1949]], "relaxed_in": "r²SCAN+U+rVV10 (U = 1 eV on V)", "before_relaxation": {"source": "a calculated one from the Alexandria database", "space_group": "C2/m", "cell": {"a": 13.177, "b": 3.895, "c": 8.135, "beta": 108.15}, "sites": [["Tl", "2a", 0, 0, 0], ["V", "2d", 0, 0.5, 0.5], ["Br", "4i", 0.1106, 0, 0.4262], ["Br", "4i", 0.375, 0, 0.1962]]}}, "values": {"formation_energy_eV_per_atom": -0.975, "energy_above_hull_meV_per_atom": 50, "band_gap_eV": 0.8, "gap_is_direct": false, "least_direct_gap_eV": 0.87, "density_g_per_cm3": 5.38, "volume_Å3_per_atom": 29.56, "magnetic_order": "ferromagnetic", "kind_of_order_is_decided_in_this_method": false, "net_moment_μB_per_formula_unit": 2.0, "formation_energy_with_spin_orbit_eV_per_atom": -0.944, "band_gap_with_spin_orbit_eV": 0.78, "dimensions_of_bonding": 2, "is_polar": false, "nearest_neighbours_Å": {"V–Br": 2.51, "Tl–Br": 3.26}, "neighbours": {"Tl": "6 Br (2 at 3.26 and 4 at 3.32 Å)", "V": "6 Br (2 at 2.51 and 4 at 2.59 Å) [VBr₆ octahedron, angles 85 to 95°]", "Br1": "2 V at 2.59 Å (95° apart) and 1 Tl at 3.26 Å", "Br2": "1 V at 2.51 Å and 2 Tl at 3.32 Å"}, "shortest_distances_of_other_pairs_Å": {"Tl–Tl": 3.81, "V–V": 3.81}, "lowest_mixture_of_other_formulas": [{"formula": "Tl3V2Br9", "space_group": "P6_3/mmc", "share_of_atoms": 0.778, "formation_energy_eV_per_atom": -1.018, "structure_is_by_analogy": true}, {"formula": "VBr3", "space_group": "P-1", "share_of_atoms": 0.222, "formation_energy_eV_per_atom": -1.048, "structure_is_by_analogy": true}], "energy_above_that_mixture_meV_per_atom": 50}, "notes_on_the_results": {"notes": ["Through its 6 Br, Tl shares edges with 2 Tl and 4 V. Through its 6 Br, V shares edges with 4 Tl and 2 V.", "The strongest bonds, judged by their lengths, form layers, and the shortest contact between those is Br–Br at 3.56 Å.", "The magnetic order is undecided, since the lowest states are too close to rank with confidence.", "Occupations of the d shells' natural orbitals, out of 1 for each spin, with U = 1 eV on V: V, majority 0.99 × 2, 0.35, 0.27, 0.21 and minority 0.25, 0.21, 0.10, 0.06, 0.04.", "The electrons with a U may settle in several states, and this is the lowest that a search found in this cell.", "The band gap is indirect, from a point near k = (0.64, 0.01, 0) to a point near k = (1, 0.33, 0). Both edges of the gap belong to the majority spin. The least direct gap within one spin lies at a point near k = (0.05, 0.2, 0). Here k is in the reciprocal axes of the conventional cell."]}, "run_times": {"relaxation_and_ground_state": ["The learned potential PET-OMat, first guess at the structure, which DFT may not use (6 atoms): 13 s on 4 vCPUs (Intel Xeon).", "Our DFT code, r²SCAN+U+rVV10 single point, 11 runs (6 atoms): from 7 s (30 k-points, spin-polarised, light settings) to 17 s (160 k-points, spin-polarised, light settings) on 4 vCPUs (Intel Xeon), summing to 2.3 min.", "Our DFT code, r²SCAN+U+rVV10 single point, 12 runs (spin-polarised): from 5 s (12 atoms, 80 k-points, light settings) to 27 s (24 atoms, 48 k-points, light settings) on 16 vCPUs, summing to 2.5 min.", "Our DFT code, r²SCAN+U+rVV10 search for the lowest filling of the orbitals, 2 runs (6 atoms, 16 k-points, spin-polarised, light settings): 14 to 50 s each on 4 vCPUs (Intel Xeon).", "Our DFT code, r²SCAN+U+rVV10 relaxation, 5 runs (spin-polarised): from 4 s (6 atoms, 120 k-points, 2 steps) to 19 s (6 atoms, 120 k-points, 8 steps) on 16 vCPUs, summing to 73 s.", "Our DFT code, r²SCAN+U+rVV10 single point with band energies, 3 runs (6 atoms, 240 k-points, spin-polarised): from 12 s (bands at 15 k-points) to 23 s (bands at 232 k-points) on 16 vCPUs (Intel Xeon), summing to 51 s.", "Our DFT code, r²SCAN+U+rVV10 single point with band energies (6 atoms, 81 k-points, bands at 20 k-points, spin-polarised): 26 s on 4 vCPUs (Intel Xeon).", "Our DFT code, r²SCAN+U+rVV10+SOC single point with band energies (6 atoms, 81 k-points, bands at 20 k-points): 14 s on 16 vCPUs (Intel Xeon).", "Together these used 93 vCPU-minutes."]}}